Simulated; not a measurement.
{"formula": "LiTa3O8", "space_group": "C2/c", "property": "Bader charges", "method": {"name": "r²SCAN, with Bader's analysis of the density", "program": "our DFT code", "known_error": "In our tests on over 100 crystals, our DFT code's and VASP's mean charges of an element differed by 0.01 e in the median, and by about 0.3 e at most, in perchlorates, where our DFT code's match a calculation with all the electrons."}, "notes": ["Sites are numbered by element in the order of the structure's list, and are given only where an element's atoms differ by 0.05 e or more.", "A Bader charge is not an oxidation state: in a salt it's usually smaller, and in an alloy it also counts how the atoms share the space.", "Our own script averages the atoms' charges, and gives any maximum of the density on a bond between two like atoms of a non-metal or metalloid to those atoms.", "The values leave out spin–orbit coupling.", "The remaining notes are on the crystal's structure and ground state.", "In a wide-gap oxide of Ti, V, Nb, Ta, Mo or W, the gap in r²SCAN is typically 0 to 15% below the measured edge of absorption, by our tests."], "caution": "The crystal's structure or ground state is in some doubt; see the notes after the results.", "values": {"mean_charges_e": {"Li": 0.92, "Ta": 3.04, "O": -1.25}, "charges_of_unlike_sites_e": {"Ta1": 3.08, "Ta2": 3.02, "O1": -1.24, "O2": -1.24, "O3": -1.29, "O4": -1.24}, "mean_basin_volumes_Å3": {"Li": 3.3, "Ta": 9.2, "O": 13.3}}, "structure": {"cell": {"a": 9.429, "b": 11.564, "c": 5.044, "beta": 90.94}, "sites": [["Li", "4e", 0, 0.1572, 0.25], ["Ta", "4e", 0, 0.6692, 0.25], ["Ta", "8f", 0.2406, 0.0868, 0.7463], ["O", "8f", 0.1167, 0.197, 0.6048], ["O", "8f", 0.1165, 0.3219, 0.0754], ["O", "8f", 0.1325, 0.4366, 0.5818], ["O", "8f", 0.1461, 0.0491, 0.064]], "relaxed_in": "r²SCAN", "starting_structure": "a calculated one from the Materials Project"}, "ground_state": {"method": "r²SCAN", "program": "our DFT code", "energy_above_hull_meV_per_atom": 0, "magnetic_order": "none"}, "notes_on_the_results": {"notes": ["The remaining notes are on the crystal's structure and ground state.", "Learned potentials relaxed some other structures of this formula and put them higher, and DFT didn't calculate them, so one may still be lower."]}, "run_times": {"this_property": ["Our DFT code, r²SCAN single point with Bader charges (24 atoms, 144 k-points): 12 s on 16 vCPUs (AMD EPYC)."]}}